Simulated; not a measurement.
{"material": "amorphous Hf₀.₉Sc₀.₁O₁.₉₅ on 4H-SiC", "family": "amorphous insulators on GaN and silicon carbide", "design": {"channel": "4H-SiC", "host": "Hf", "guest": "Sc", "share": 0.1, "nitrogen": 0}, "what": "one periodic stack of amorphous Hf₀.₉Sc₀.₁O₁.₉₅ and 4H-SiC(0001), with two interfaces", "formula": "Hf32Sc4C120H24O82Si120", "method": "Quenched from the melt with the learned potential PET-MAD, and partly relaxed in r²SCAN with the channel's inner planes held. The barriers use this stack's line-up, HSE06 edges for the channel, and dielectric-dependent PBE0 edges for the vibrating glass. The channel is two mirrored halves, whose backs are capped with hydrogen and face each other across a gap.", "check_against_measurements": {"summary": "Barriers for holes were compared with 18 photoemission values from three groups, mostly of simple oxides on GaN. A change of insulator within one group's values was 0.63 eV off, against 1.03 eV for predicting no change, but among the metal oxides alone it was hardly better than predicting no change. Barriers for electrons failed the same check (1.6 eV off, no better than no change), and oxynitrides, the interface's own dipole and the other properties are unchecked.", "properties": {"barrier for holes": {"bar": "missed, with an error in a change of 0.63 eV, where 0.5 was allowed and predicting no change gives 1.03", "least_change_taken_as_resolved": "0.65 eV"}}, "failed": {"barrier for electrons": "an error in a change of 1.63 eV, against a bar of 0.50 and 1.60 for predicting no change"}}, "known_limit": "Against 12 measured cases on GaN and SiC, ten of this method's conduction edges were within about 0.8 eV, as often high as low. MgO's was about 3 eV too low, and that of an oxide of Al and Ti 1.5 eV too high. So a change in the barrier for electrons between insulators was no better than predicting none.", "caveats": ["By our own rule, a cell is partly crystallised if its cations' strongest Bragg peak is over half a perfect crystal's. Glassy ones have 0.15 to 0.4 of it, and some lie between.", "The hybrid's gaps of these glasses can miss those of real films by about 2 eV either way. Silica's is 9.9 eV against a measured 8.9 (Afanas'ev and Stesmans, 2000), and MgO's barriers on GaN are 2.3 eV for holes and 0.1 for electrons, against a measured 1.2 and 2.8 (Supardan and colleagues, 2019)."], "against_photoemission": "This very pair wasn't compared. In the check's HfO₂ on 4H-SiC, the insulator's conduction edge over the channel's valence edge is 0.23 eV above one group's measured value, and the barrier for holes is 0.57 eV above one group's measured value. This design may miss by another amount.", "quench_ps": 13.8, "partly_crystallised": false, "strongest_bragg_peak_of_the_cations": 0.288, "barriers_ev": {"electrons": 0.71, "holes": 2.213}, "r2scan_gap_at_one_k_point_ev": 3.012, "largest_force_left_ev_angstrom": 0.069, "structure_from_learned_potential": {"lattice_angstrom": [[9.228, 5.328, 0.0], [-9.228, 5.328, 0.0], [0.0, 0.0, 46.013]], "sites_fractional": [["Si", 0.9988, 0.5021, 0.5939], ["Si", 0.1688, 0.8362, 0.5975], ["Si", 0.0033, 0.0044, 0.5952], ["Si", 0.1654, 0.3353, 0.5938], ["Si", 0.3321, 0.6709, 0.5976], ["Si", 0.3324, 0.1715, 0.5961], ["Si", 0.5011, 0.5029, 0.5971], ["Si", 0.6697, 0.8374, 0.5973], ["Si", 0.4999, 0.9998, 0.5959], ["Si", 0.6658, 0.3373, 0.5969], ["Si", 0.8303, 0.6671, 0.5956], ["Si", 0.8324, 0.168, 0.5947], ["C", 0.1674, 0.6701, 0.5821], ["C", 0.3341, 0.0033, 0.5829], ["C", 0.1671, 0.1695, 0.581], ["C", 0.3346, 0.5042, 0.5832], ["C", 0.5011, 0.8343, 0.5829], ["C", 0.501, 0.3367, 0.5826], ["C", 0.6653, 0.6698, 0.5824], ["C", 0.8344, 0.0023, 0.5819], ["C", 0.6657, 0.1697, 0.5828], ["C", 0.8307, 0.5008, 0.5818], ["C", 0.0007, 0.8346, 0.5833], ["C", 0.9981, 0.3336, 0.581], ["Si", 0.1673, 0.6678, 0.5412], ["Si", 0.3333, 0.0004, 0.5415], ["Si", 0.1667, 0.167, 0.5405], ["Si", 0.3341, 0.5014, 0.5415], ["Si", 0.5001, 0.8331, 0.5415], ["Si", 0.5005, 0.3341, 0.5413], ["Si", 0.666, 0.6673, 0.5413], ["Si", 0.8333, 0.0001, 0.5409], ["Si", 0.6662, 0.1674, 0.5412], ["Si", 0.8322, 0.4998, 0.5409], ["Si", 0.0003, 0.8333, 0.5415], ["Si", 0.9995, 0.3329, 0.5404], ["C", 0.1667, 0.5, 0.5273], ["C", 0.3333, 0.8333, 0.5273], ["C", 0.1667, 1.0, 0.5273], ["C", 0.3333, 0.3333, 0.5273], ["C", 0.5, 0.6667, 0.5273], ["C", 0.5, 0.1667, 0.5273], ["C", 0.6667, 0.5, 0.5273], ["C", 0.8333, 0.8333, 0.5273], ["C", 0.6667, 1.0, 0.5273], ["C", 0.8333, 0.3333, 0.5273], ["C", 0.0, 0.6667, 0.5273], ["C", 0.0, 0.1667, 0.5273], ["Si", 0.1667, 0.5, 0.4861], ["Si", 0.3333, 0.8333, 0.4861], ["Si", 0.1667, 1.0, 0.4861], ["Si", 0.3333, 0.3333, 0.4861], ["Si", 0.5, 0.6667, 0.4861], ["Si", 0.5, 0.1667, 0.4861], ["Si", 0.6667, 0.5, 0.4861], ["Si", 0.8333, 0.8333, 0.4861], ["Si", 0.6667, 1.0, 0.4861], ["Si", 0.8333, 0.3333, 0.4861], ["Si", 0.0, 0.6667, 0.4861], ["Si", 0.0, 0.1667, 0.4861], ["C", 0.1667, 0.6667, 0.4724], ["C", 0.3333, 0.0, 0.4724], ["C", 0.1667, 0.1667, 0.4724], ["C", 0.3333, 0.5, 0.4724], ["C", 0.5, 0.8333, 0.4724], ["C", 0.5, 0.3333, 0.4724], ["C", 0.6667, 0.6667, 0.4724], ["C", 0.8333, 0.0, 0.4724], ["C", 0.6667, 0.1667, 0.4724], ["C", 0.8333, 0.5, 0.4724], ["C", 0.0, 0.8333, 0.4724], ["C", 0.0, 0.3333, 0.4724], ["Si", 0.1667, 0.6667, 0.4314], ["Si", 0.3333, 0.0, 0.4314], ["Si", 0.1667, 0.1667, 0.4314], ["Si", 0.3333, 0.5, 0.4314], ["Si", 0.5, 0.8333, 0.4314], ["Si", 0.5, 0.3333, 0.4314], ["Si", 0.6667, 0.6667, 0.4314], ["Si", 0.8333, 0.0, 0.4314], ["Si", 0.6667, 0.1667, 0.4314], ["Si", 0.8333, 0.5, 0.4314], ["Si", 0.0, 0.8333, 0.4314], ["Si", 0.0, 0.3333, 0.4314], ["C", 1.0, 0.5, 0.4178], ["C", 0.1667, 0.8333, 0.4178], ["C", 0.0, 0.0, 0.4178], ["C", 0.1667, 0.3333, 0.4178], ["C", 0.3333, 0.6667, 0.4178], ["C", 0.3333, 0.1667, 0.4178], ["C", 0.5, 0.5, 0.4178], ["C", 0.6667, 0.8333, 0.4178], ["C", 0.5, 1.0, 0.4178], ["C", 0.6667, 0.3333, 0.4178], ["C", 0.8333, 0.6667, 0.4178], ["C", 0.8333, 0.1667, 0.4178], ["Si", 1.0, 0.5, 0.3767], ["Si", 0.1667, 0.8333, 0.3767], ["Si", 0.0, 0.0, 0.3767], ["Si", 0.1667, 0.3333, 0.3767], ["Si", 0.3333, 0.6667, 0.3767], ["Si", 0.3333, 0.1667, 0.3767], ["Si", 0.5, 0.5, 0.3767], ["Si", 0.6667, 0.8333, 0.3767], ["Si", 0.5, 1.0, 0.3767], ["Si", 0.6667, 0.3333, 0.3767], ["Si", 0.8333, 0.6667, 0.3767], ["Si", 0.8333, 0.1667, 0.3767], ["C", 0.1667, 0.6667, 0.363], ["C", 0.3333, 0.0, 0.363], ["C", 0.1667, 0.1667, 0.363], ["C", 0.3333, 0.5, 0.363], ["C", 0.5, 0.8333, 0.363], ["C", 0.5, 0.3333, 0.363], ["C", 0.6667, 0.6667, 0.363], ["C", 0.8333, 0.0, 0.363], ["C", 0.6667, 0.1667, 0.363], ["C", 0.8333, 0.5, 0.363], ["C", 0.0, 0.8333, 0.363], ["C", 0.0, 0.3333, 0.363], ["H", 0.1667, 0.6667, 0.3397], ["H", 0.3333, 0.0, 0.3397], ["H", 0.1667, 0.1667, 0.3397], ["H", 0.3333, 0.5, 0.3397], ["H", 0.5, 0.8333, 0.3397], ["H", 0.5, 0.3333, 0.3397], ["H", 0.6667, 0.6667, 0.3397], ["H", 0.8333, 0.0, 0.3397], ["H", 0.6667, 0.1667, 0.3397], ["H", 0.8333, 0.5, 0.3397], ["H", 0.0, 0.8333, 0.3397], ["H", 0.0, 0.3333, 0.3397], ["Si", 0.9993, 0.4996, 0.0], ["Si", 0.1685, 0.8337, 0.0008], ["Si", 0.0037, 0.0024, 0.9995], ["Si", 0.1683, 0.3329, 0.0003], ["Si", 0.3343, 0.6654, 0.0003], ["Si", 0.3372, 0.1679, 0.9986], ["Si", 0.5006, 0.501, 0.0002], ["Si", 0.6697, 0.8342, 0.9997], ["Si", 0.5011, 1.0, 0.9998], ["Si", 0.6665, 0.3347, 0.9994], ["Si", 0.837, 0.6688, 0.0006], ["Si", 0.8363, 0.1678, 0.9995], ["C", 0.1675, 0.6656, 0.0136], ["C", 0.3363, 0.0012, 0.0135], ["C", 0.1696, 0.1665, 0.0132], ["C", 0.3335, 0.4999, 0.0139], ["C", 0.5022, 0.8336, 0.0133], ["C", 0.5014, 0.3345, 0.0134], ["C", 0.6686, 0.6682, 0.0135], ["C", 0.8357, 0.0012, 0.0131], ["C", 0.6684, 0.1672, 0.0127], ["C", 0.833, 0.5, 0.0137], ["C", 0.003, 0.8364, 0.0138], ["C", 0.0006, 0.333, 0.0136], ["Si", 0.1667, 0.6662, 0.0547], ["Si", 0.334, 0.0005, 0.0546], ["Si", 0.1672, 0.1663, 0.0544], ["Si", 0.3332, 0.4999, 0.0548], ["Si", 0.5004, 0.8335, 0.0546], ["Si", 0.5002, 0.3335, 0.0544], ["Si", 0.6669, 0.667, 0.0546], ["Si", 0.8338, 0.0003, 0.0545], ["Si", 0.667, 0.1668, 0.0544], ["Si", 0.8329, 0.4998, 0.0546], ["Si", 0.0006, 0.8343, 0.0548], ["Si", 0.9998, 0.3331, 0.0546], ["C", 0.1667, 0.5, 0.0683], ["C", 0.3333, 0.8333, 0.0683], ["C", 0.1667, 1.0, 0.0683], ["C", 0.3333, 0.3333, 0.0683], ["C", 0.5, 0.6667, 0.0683], ["C", 0.5, 0.1667, 0.0683], ["C", 0.6667, 0.5, 0.0683], ["C", 0.8333, 0.8333, 0.0683], ["C", 0.6667, 1.0, 0.0683], ["C", 0.8333, 0.3333, 0.0683], ["C", 0.0, 0.6667, 0.0683], ["C", 0.0, 0.1667, 0.0683], ["Si", 0.1667, 0.5, 0.1094], ["Si", 0.3333, 0.8333, 0.1094], ["Si", 0.1667, 1.0, 0.1094], ["Si", 0.3333, 0.3333, 0.1094], ["Si", 0.5, 0.6667, 0.1094], ["Si", 0.5, 0.1667, 0.1094], ["Si", 0.6667, 0.5, 0.1094], ["Si", 0.8333, 0.8333, 0.1094], ["Si", 0.6667, 1.0, 0.1094], ["Si", 0.8333, 0.3333, 0.1094], ["Si", 0.0, 0.6667, 0.1094], ["Si", 0.0, 0.1667, 0.1094], ["C", 0.1667, 0.6667, 0.1231], ["C", 0.3333, 0.0, 0.1231], ["C", 0.1667, 0.1667, 0.1231], ["C", 0.3333, 0.5, 0.1231], ["C", 0.5, 0.8333, 0.1231], ["C", 0.5, 0.3333, 0.1231], ["C", 0.6667, 0.6667, 0.1231], ["C", 0.8333, 0.0, 0.1231], ["C", 0.6667, 0.1667, 0.1231], ["C", 0.8333, 0.5, 0.1231], ["C", 0.0, 0.8333, 0.1231], ["C", 0.0, 0.3333, 0.1231], ["Si", 0.1667, 0.6667, 0.1642], ["Si", 0.3333, 0.0, 0.1642], ["Si", 0.1667, 0.1667, 0.1642], ["Si", 0.3333, 0.5, 0.1642], ["Si", 0.5, 0.8333, 0.1642], ["Si", 0.5, 0.3333, 0.1642], ["Si", 0.6667, 0.6667, 0.1642], ["Si", 0.8333, 0.0, 0.1642], ["Si", 0.6667, 0.1667, 0.1642], ["Si", 0.8333, 0.5, 0.1642], ["Si", 0.0, 0.8333, 0.1642], ["Si", 0.0, 0.3333, 0.1642], ["C", 1.0, 0.5, 0.1777], ["C", 0.1667, 0.8333, 0.1777], ["C", 0.0, 0.0, 0.1777], ["C", 0.1667, 0.3333, 0.1777], ["C", 0.3333, 0.6667, 0.1777], ["C", 0.3333, 0.1667, 0.1777], ["C", 0.5, 0.5, 0.1777], ["C", 0.6667, 0.8333, 0.1777], ["C", 0.5, 1.0, 0.1777], ["C", 0.6667, 0.3333, 0.1777], ["C", 0.8333, 0.6667, 0.1777], ["C", 0.8333, 0.1667, 0.1777], ["Si", 1.0, 0.5, 0.2189], ["Si", 0.1667, 0.8333, 0.2189], ["Si", 0.0, 0.0, 0.2189], ["Si", 0.1667, 0.3333, 0.2189], ["Si", 0.3333, 0.6667, 0.2189], ["Si", 0.3333, 0.1667, 0.2189], ["Si", 0.5, 0.5, 0.2189], ["Si", 0.6667, 0.8333, 0.2189], ["Si", 0.5, 1.0, 0.2189], ["Si", 0.6667, 0.3333, 0.2189], ["Si", 0.8333, 0.6667, 0.2189], ["Si", 0.8333, 0.1667, 0.2189], ["C", 0.1667, 0.6667, 0.2326], ["C", 0.3333, 0.0, 0.2326], ["C", 0.1667, 0.1667, 0.2326], ["C", 0.3333, 0.5, 0.2326], ["C", 0.5, 0.8333, 0.2326], ["C", 0.5, 0.3333, 0.2326], ["C", 0.6667, 0.6667, 0.2326], ["C", 0.8333, 0.0, 0.2326], ["C", 0.6667, 0.1667, 0.2326], ["C", 0.8333, 0.5, 0.2326], ["C", 0.0, 0.8333, 0.2326], ["C", 0.0, 0.3333, 0.2326], ["H", 0.1667, 0.6667, 0.2558], ["H", 0.3333, 0.0, 0.2558], ["H", 0.1667, 0.1667, 0.2558], ["H", 0.3333, 0.5, 0.2558], ["H", 0.5, 0.8333, 0.2558], ["H", 0.5, 0.3333, 0.2558], ["H", 0.6667, 0.6667, 0.2558], ["H", 0.8333, 0.0, 0.2558], ["H", 0.6667, 0.1667, 0.2558], ["H", 0.8333, 0.5, 0.2558], ["H", 0.0, 0.8333, 0.2558], ["H", 0.0, 0.3333, 0.2558], ["Hf", 0.6741, 0.0028, 0.9336], ["Hf", 0.6184, 0.8166, 0.7063], ["O", 0.6749, 0.8397, 0.9633], ["Hf", 0.9229, 0.5404, 0.7055], ["O", 0.047, 0.4228, 0.8096], ["O", 0.9847, 0.4901, 0.965], ["O", 0.3867, 0.2548, 0.7374], ["O", 0.3387, 0.9873, 0.9115], ["O", 0.2875, 0.393, 0.7872], ["O", 0.2464, 0.4413, 0.6811], ["O", 0.7148, 0.0388, 0.6868], ["O", 0.574, 0.4947, 0.7649], ["O", 0.0072, 0.2048, 0.6765], ["O", 0.1208, 0.1143, 0.7981], ["O", 0.2117, 0.4288, 0.8576], ["O", 0.3736, 0.5109, 0.7347], ["Hf", 0.1971, 0.871, 0.8788], ["O", 0.0324, 0.1861, 0.7403], ["O", 0.224, 0.8756, 0.7006], ["O", 0.0169, 0.8577, 0.9041], ["Hf", 0.5442, 0.4027, 0.8066], ["O", 0.6686, 0.1747, 0.9187], ["O", 0.2296, 0.7346, 0.8484], ["Sc", 0.4817, 0.1927, 0.9317], ["Hf", 0.8357, 0.3741, 0.9352], ["O", 0.9818, 0.1346, 0.8466], ["O", 0.3713, 0.0189, 0.8511], ["O", 0.8189, 0.5093, 0.9101], ["O", 0.3987, 0.7145, 0.8085], ["O", 0.1587, 0.1855, 0.9016], ["Hf", 0.8979, 0.2185, 0.7165], ["O", 0.4359, 0.3197, 0.6843], ["Hf", 0.1222, 0.5041, 0.8861], ["O", 0.3213, 0.1863, 0.6308], ["O", 0.7889, 0.756, 0.8634], ["Hf", 0.8586, 0.0089, 0.6571], ["O", 0.5098, 0.5501, 0.8701], ["O", 0.583, 0.0332, 0.8013], ["O", 0.2422, 0.6703, 0.7605], ["O", 0.1256, 0.6103, 0.681], ["O", 0.1686, 0.077, 0.6863], ["Hf", 0.0617, 0.4141, 0.6596], ["O", 0.3277, 0.2724, 0.839], ["O", 0.3502, 0.1701, 0.9636], ["O", 0.5865, 0.8894, 0.8571], ["O", 0.1619, 0.3221, 0.9651], ["Sc", 0.9498, 0.9707, 0.8716], ["O", 0.5009, 0.9935, 0.9632], ["Hf", 0.2018, 0.2074, 0.7596], ["O", 0.6995, 0.3486, 0.7929], ["Sc", 0.2472, 0.5686, 0.7134], ["O", 0.3078, 0.4958, 0.9105], ["O", 0.8085, 0.6489, 0.6305], ["O", 0.6778, 0.677, 0.9176], ["O", 0.8507, 0.6841, 0.9656], ["Hf", 0.3523, 0.1032, 0.7066], ["O", 0.1875, 0.844, 0.6329], ["O", 0.8219, 0.1609, 0.6315], ["Hf", 0.1749, 0.648, 0.8054], ["Hf", 0.4538, 0.9026, 0.8318], ["Hf", 0.1303, 0.2916, 0.8233], ["O", 0.8376, 0.1649, 0.9627], ["O", 0.998, 0.0061, 0.9629], ["Sc", 0.6055, 0.7229, 0.8457], ["O", 0.1767, 0.8311, 0.9656], ["O", 0.495, 0.5102, 0.9652], ["O", 0.3283, 0.6852, 0.6331], ["O", 0.4749, 0.0673, 0.68], ["O", 0.1581, 0.337, 0.6295], ["O", 0.9527, 0.4609, 0.863], ["O", 0.507, 0.9972, 0.6319], ["O", 0.8523, 0.0022, 0.9152], ["O", 0.1016, 0.9449, 0.8506], ["O", 0.6631, 0.3365, 0.6343], ["Hf", 0.6937, 0.5473, 0.8837], ["O", 0.6049, 0.6309, 0.6914], ["Hf", 0.043, 0.1937, 0.9339], ["O", 0.0074, 0.7108, 0.7345], ["O", 0.9962, 0.3421, 0.9148], ["Hf", 0.48, 0.6291, 0.9343], ["Hf", 0.3156, 0.8245, 0.662], ["O", 0.4186, 0.7658, 0.6949], ["Hf", 0.2205, 0.8464, 0.7508], ["O", 0.3435, 0.6722, 0.9641], ["Hf", 0.5256, 0.4567, 0.7222], ["Hf", 0.2543, 0.0589, 0.8198], ["Hf", 0.584, 0.153, 0.7706], ["Hf", 0.3128, 0.8227, 0.9382], ["O", 0.4979, 0.8243, 0.9194], ["O", 0.5092, 0.4986, 0.6329], ["O", 0.1799, 0.6983, 0.9057], ["Hf", 0.2467, 0.262, 0.6622], ["O", 0.5928, 0.78, 0.7476], ["O", 0.7029, 0.4509, 0.704], ["O", 0.9944, 0.491, 0.6286], ["O", 0.6848, 0.4517, 0.8428], ["O", 0.8501, 0.9045, 0.6957], ["O", 0.693, 0.8559, 0.6329], ["Hf", 0.4544, 0.614, 0.7745], ["Hf", 0.6701, 0.531, 0.6603], ["O", 0.4193, 0.1925, 0.7918], ["O", 0.2413, 0.88, 0.7952], ["Hf", 0.8738, 0.8218, 0.9352], ["O", 0.9086, 0.6891, 0.6814], ["O", 0.5026, 0.3475, 0.9022], ["Hf", 0.8622, 0.442, 0.8244], ["O", 0.8526, 0.3362, 0.6802], ["O", 0.0088, 0.0173, 0.6308], ["O", 0.7381, 0.1856, 0.7427], ["O", 0.6643, 0.3284, 0.9634], ["O", 0.0249, 0.4327, 0.724], ["Hf", 0.6599, 0.1674, 0.6587], ["O", 0.5662, 0.604, 0.81], ["Hf", 0.3355, 0.3545, 0.8816], ["O", 0.1508, 0.9969, 0.742], ["O", 0.9798, 0.63, 0.8089], ["O", 0.4192, 0.0183, 0.7425], ["Hf", 0.0202, 0.8711, 0.7042]]}, "structure_after_r2scan": {"lattice_angstrom": [[9.228, 5.328, 0.0], [-9.228, 5.328, 0.0], [0.0, 0.0, 46.013]], "sites_fractional": [["Si", 0.9992, 0.5011, 0.594], ["Si", 0.1679, 0.8338, 0.597], ["Si", 0.0035, 0.0039, 0.5952], ["Si", 0.1649, 0.3328, 0.5936], ["Si", 0.3308, 0.667, 0.5968], ["Si", 0.3318, 0.1696, 0.5962], ["Si", 0.5023, 0.5014, 0.5965], ["Si", 0.6676, 0.8343, 0.5962], ["Si", 0.4998, 0.0001, 0.5964], ["Si", 0.6666, 0.3363, 0.5969], ["Si", 0.8321, 0.6683, 0.5949], ["Si", 0.8339, 0.1675, 0.5951], ["C", 0.1666, 0.6682, 0.5818], ["C", 0.3337, 0.002, 0.5831], ["C", 0.1672, 0.168, 0.5809], ["C", 0.3344, 0.5014, 0.583], ["C", 0.4997, 0.8333, 0.583], ["C", 0.5008, 0.3344, 0.5826], ["C", 0.6658, 0.6685, 0.5818], ["C", 0.8342, 0.0013, 0.5821], ["C", 0.667, 0.169, 0.5831], ["C", 0.8315, 0.5007, 0.5819], ["C", 0.0015, 0.8351, 0.5829], ["C", 0.9985, 0.3332, 0.581], ["Si", 0.167, 0.6674, 0.541], ["Si", 0.3333, 0.0002, 0.5415], ["Si", 0.1667, 0.1666, 0.5405], ["Si", 0.334, 0.5007, 0.5413], ["Si", 0.4997, 0.833, 0.5414], ["Si", 0.5004, 0.3334, 0.5413], ["Si", 0.6661, 0.6669, 0.541], ["Si", 0.8334, 0.0002, 0.5409], ["Si", 0.6666, 0.1674, 0.5413], ["Si", 0.8323, 0.4996, 0.5409], ["Si", 0.0006, 0.8336, 0.5413], ["Si", 0.9993, 0.3328, 0.5404], ["C", 0.1667, 0.5, 0.5273], ["C", 0.3333, 0.8333, 0.5273], ["C", 0.1667, 1.0, 0.5273], ["C", 0.3333, 0.3333, 0.5273], ["C", 0.5, 0.6667, 0.5273], ["C", 0.5, 0.1667, 0.5273], ["C", 0.6667, 0.5, 0.5273], ["C", 0.8333, 0.8333, 0.5273], ["C", 0.6667, 1.0, 0.5273], ["C", 0.8333, 0.3333, 0.5273], ["C", 0.0, 0.6667, 0.5273], ["C", 0.0, 0.1667, 0.5273], ["Si", 0.1667, 0.5, 0.4861], ["Si", 0.3333, 0.8333, 0.4861], ["Si", 0.1667, 1.0, 0.4861], ["Si", 0.3333, 0.3333, 0.4861], ["Si", 0.5, 0.6667, 0.4861], ["Si", 0.5, 0.1667, 0.4861], ["Si", 0.6667, 0.5, 0.4861], ["Si", 0.8333, 0.8333, 0.4861], ["Si", 0.6667, 1.0, 0.4861], ["Si", 0.8333, 0.3333, 0.4861], ["Si", 0.0, 0.6667, 0.4861], ["Si", 0.0, 0.1667, 0.4861], ["C", 0.1667, 0.6667, 0.4724], ["C", 0.3333, 0.0, 0.4724], ["C", 0.1667, 0.1667, 0.4724], ["C", 0.3333, 0.5, 0.4724], ["C", 0.5, 0.8333, 0.4724], ["C", 0.5, 0.3333, 0.4724], ["C", 0.6667, 0.6667, 0.4724], ["C", 0.8333, 0.0, 0.4724], ["C", 0.6667, 0.1667, 0.4724], ["C", 0.8333, 0.5, 0.4724], ["C", 0.0, 0.8333, 0.4724], ["C", 0.0, 0.3333, 0.4724], ["Si", 0.1667, 0.6667, 0.4314], ["Si", 0.3333, 0.0, 0.4314], ["Si", 0.1667, 0.1667, 0.4314], ["Si", 0.3333, 0.5, 0.4314], ["Si", 0.5, 0.8333, 0.4314], ["Si", 0.5, 0.3333, 0.4314], ["Si", 0.6667, 0.6667, 0.4314], ["Si", 0.8333, 0.0, 0.4314], ["Si", 0.6667, 0.1667, 0.4314], ["Si", 0.8333, 0.5, 0.4314], ["Si", 0.0, 0.8333, 0.4314], ["Si", 0.0, 0.3333, 0.4314], ["C", 1.0, 0.5, 0.4178], ["C", 0.1667, 0.8333, 0.4178], ["C", 0.0, 0.0, 0.4178], ["C", 0.1667, 0.3333, 0.4178], ["C", 0.3333, 0.6667, 0.4178], ["C", 0.3333, 0.1667, 0.4178], ["C", 0.5, 0.5, 0.4178], ["C", 0.6667, 0.8333, 0.4178], ["C", 0.5, 1.0, 0.4178], ["C", 0.6667, 0.3333, 0.4178], ["C", 0.8333, 0.6667, 0.4178], ["C", 0.8333, 0.1667, 0.4178], ["Si", 1.0, 0.5, 0.3767], ["Si", 0.1667, 0.8333, 0.3767], ["Si", 0.0, 0.0, 0.3767], ["Si", 0.1667, 0.3333, 0.3767], ["Si", 0.3333, 0.6667, 0.3767], ["Si", 0.3333, 0.1667, 0.3767], ["Si", 0.5, 0.5, 0.3767], ["Si", 0.6667, 0.8333, 0.3767], ["Si", 0.5, 1.0, 0.3767], ["Si", 0.6667, 0.3333, 0.3767], ["Si", 0.8333, 0.6667, 0.3767], ["Si", 0.8333, 0.1667, 0.3767], ["C", 0.1667, 0.6667, 0.363], ["C", 0.3333, 0.0, 0.363], ["C", 0.1667, 0.1667, 0.363], ["C", 0.3333, 0.5, 0.363], ["C", 0.5, 0.8333, 0.363], ["C", 0.5, 0.3333, 0.363], ["C", 0.6667, 0.6667, 0.363], ["C", 0.8333, 0.0, 0.363], ["C", 0.6667, 0.1667, 0.363], ["C", 0.8333, 0.5, 0.363], ["C", 0.0, 0.8333, 0.363], ["C", 0.0, 0.3333, 0.363], ["H", 0.1667, 0.6667, 0.3397], ["H", 0.3333, 0.0, 0.3397], ["H", 0.1667, 0.1667, 0.3397], ["H", 0.3333, 0.5, 0.3397], ["H", 0.5, 0.8333, 0.3397], ["H", 0.5, 0.3333, 0.3397], ["H", 0.6667, 0.6667, 0.3397], ["H", 0.8333, 0.0, 0.3397], ["H", 0.6667, 0.1667, 0.3397], ["H", 0.8333, 0.5, 0.3397], ["H", 0.0, 0.8333, 0.3397], ["H", 0.0, 0.3333, 0.3397], ["Si", 0.9968, 0.497, 0.9998], ["Si", 0.1661, 0.8313, 0.0009], ["Si", 0.0006, 0.999, 0.9994], ["Si", 0.1658, 0.3303, 0.0001], ["Si", 0.3319, 0.6627, 0.0005], ["Si", 0.3348, 0.1654, 0.9988], ["Si", 0.4985, 0.4983, 0.0003], ["Si", 0.6672, 0.8309, 0.9997], ["Si", 0.4985, 0.9975, 0.9999], ["Si", 0.6644, 0.3322, 0.9993], ["Si", 0.8341, 0.6656, 0.0006], ["Si", 0.8338, 0.1652, 0.9995], ["C", 0.1652, 0.6633, 0.0135], ["C", 0.3339, 0.9989, 0.0135], ["C", 0.1672, 0.1641, 0.013], ["C", 0.3315, 0.4974, 0.0138], ["C", 0.5002, 0.8315, 0.0131], ["C", 0.4996, 0.3323, 0.0133], ["C", 0.6665, 0.6656, 0.0136], ["C", 0.8333, 0.9987, 0.0129], ["C", 0.6663, 0.165, 0.0126], ["C", 0.8312, 0.4978, 0.0136], ["C", 0.0005, 0.8336, 0.0137], ["C", 0.9988, 0.331, 0.0134], ["Si", 0.1662, 0.6656, 0.0546], ["Si", 0.3336, 0.0001, 0.0545], ["Si", 0.1668, 0.1658, 0.0543], ["Si", 0.3326, 0.4993, 0.0547], ["Si", 0.5001, 0.833, 0.0545], ["Si", 0.5, 0.3332, 0.0544], ["Si", 0.6665, 0.6665, 0.0546], ["Si", 0.8334, 0.9998, 0.0544], ["Si", 0.6666, 0.1664, 0.0543], ["Si", 0.8325, 0.4994, 0.0546], ["Si", 0.0003, 0.8339, 0.0547], ["Si", 0.9996, 0.3327, 0.0545], ["C", 0.1667, 0.5, 0.0683], ["C", 0.3333, 0.8333, 0.0683], ["C", 0.1667, 1.0, 0.0683], ["C", 0.3333, 0.3333, 0.0683], ["C", 0.5, 0.6667, 0.0683], ["C", 0.5, 0.1667, 0.0683], ["C", 0.6667, 0.5, 0.0683], ["C", 0.8333, 0.8333, 0.0683], ["C", 0.6667, 1.0, 0.0683], ["C", 0.8333, 0.3333, 0.0683], ["C", 0.0, 0.6667, 0.0683], ["C", 0.0, 0.1667, 0.0683], ["Si", 0.1667, 0.5, 0.1094], ["Si", 0.3333, 0.8333, 0.1094], ["Si", 0.1667, 1.0, 0.1094], ["Si", 0.3333, 0.3333, 0.1094], ["Si", 0.5, 0.6667, 0.1094], ["Si", 0.5, 0.1667, 0.1094], ["Si", 0.6667, 0.5, 0.1094], ["Si", 0.8333, 0.8333, 0.1094], ["Si", 0.6667, 1.0, 0.1094], ["Si", 0.8333, 0.3333, 0.1094], ["Si", 0.0, 0.6667, 0.1094], ["Si", 0.0, 0.1667, 0.1094], ["C", 0.1667, 0.6667, 0.1231], ["C", 0.3333, 0.0, 0.1231], ["C", 0.1667, 0.1667, 0.1231], ["C", 0.3333, 0.5, 0.1231], ["C", 0.5, 0.8333, 0.1231], ["C", 0.5, 0.3333, 0.1231], ["C", 0.6667, 0.6667, 0.1231], ["C", 0.8333, 0.0, 0.1231], ["C", 0.6667, 0.1667, 0.1231], ["C", 0.8333, 0.5, 0.1231], ["C", 0.0, 0.8333, 0.1231], ["C", 0.0, 0.3333, 0.1231], ["Si", 0.1667, 0.6667, 0.1642], ["Si", 0.3333, 0.0, 0.1642], ["Si", 0.1667, 0.1667, 0.1642], ["Si", 0.3333, 0.5, 0.1642], ["Si", 0.5, 0.8333, 0.1642], ["Si", 0.5, 0.3333, 0.1642], ["Si", 0.6667, 0.6667, 0.1642], ["Si", 0.8333, 0.0, 0.1642], ["Si", 0.6667, 0.1667, 0.1642], ["Si", 0.8333, 0.5, 0.1642], ["Si", 0.0, 0.8333, 0.1642], ["Si", 0.0, 0.3333, 0.1642], ["C", 1.0, 0.5, 0.1777], ["C", 0.1667, 0.8333, 0.1777], ["C", 0.0, 0.0, 0.1777], ["C", 0.1667, 0.3333, 0.1777], ["C", 0.3333, 0.6667, 0.1777], ["C", 0.3333, 0.1667, 0.1777], ["C", 0.5, 0.5, 0.1777], ["C", 0.6667, 0.8333, 0.1777], ["C", 0.5, 1.0, 0.1777], ["C", 0.6667, 0.3333, 0.1777], ["C", 0.8333, 0.6667, 0.1777], ["C", 0.8333, 0.1667, 0.1777], ["Si", 1.0, 0.5, 0.2189], ["Si", 0.1667, 0.8333, 0.2189], ["Si", 0.0, 0.0, 0.2189], ["Si", 0.1667, 0.3333, 0.2189], ["Si", 0.3333, 0.6667, 0.2189], ["Si", 0.3333, 0.1667, 0.2189], ["Si", 0.5, 0.5, 0.2189], ["Si", 0.6667, 0.8333, 0.2189], ["Si", 0.5, 1.0, 0.2189], ["Si", 0.6667, 0.3333, 0.2189], ["Si", 0.8333, 0.6667, 0.2189], ["Si", 0.8333, 0.1667, 0.2189], ["C", 0.1667, 0.6667, 0.2326], ["C", 0.3333, 0.0, 0.2326], ["C", 0.1667, 0.1667, 0.2326], ["C", 0.3333, 0.5, 0.2326], ["C", 0.5, 0.8333, 0.2326], ["C", 0.5, 0.3333, 0.2326], ["C", 0.6667, 0.6667, 0.2326], ["C", 0.8333, 0.0, 0.2326], ["C", 0.6667, 0.1667, 0.2326], ["C", 0.8333, 0.5, 0.2326], ["C", 0.0, 0.8333, 0.2326], ["C", 0.0, 0.3333, 0.2326], ["H", 0.1667, 0.6667, 0.2558], ["H", 0.3333, 0.0, 0.2558], ["H", 0.1667, 0.1667, 0.2558], ["H", 0.3333, 0.5, 0.2558], ["H", 0.5, 0.8333, 0.2558], ["H", 0.5, 0.3333, 0.2558], ["H", 0.6667, 0.6667, 0.2558], ["H", 0.8333, 0.0, 0.2558], ["H", 0.6667, 0.1667, 0.2558], ["H", 0.8333, 0.5, 0.2558], ["H", 0.0, 0.8333, 0.2558], ["H", 0.0, 0.3333, 0.2558], ["Hf", 0.6685, 0.9978, 0.9336], ["Hf", 0.5971, 0.7961, 0.7033], ["O", 0.6708, 0.8327, 0.963], ["Hf", 0.9049, 0.5163, 0.7071], ["O", 0.0439, 0.4004, 0.8085], ["O", 0.9806, 0.4865, 0.9647], ["O", 0.408, 0.2321, 0.7404], ["O", 0.3305, 0.9794, 0.9118], ["O", 0.3133, 0.3823, 0.7913], ["O", 0.2166, 0.4134, 0.6812], ["O", 0.6971, 0.0127, 0.6843], ["O", 0.5766, 0.4902, 0.7613], ["O", 0.9922, 0.1781, 0.6777], ["O", 0.1199, 0.1049, 0.7966], ["O", 0.1992, 0.4109, 0.8579], ["O", 0.3391, 0.4556, 0.7371], ["Hf", 0.1878, 0.8581, 0.8797], ["O", 0.0459, 0.1839, 0.7402], ["O", 0.2127, 0.8527, 0.7005], ["O", 0.0066, 0.8475, 0.9042], ["Hf", 0.5533, 0.4016, 0.8024], ["O", 0.6644, 0.1696, 0.9184], ["O", 0.2215, 0.7118, 0.8494], ["Sc", 0.4773, 0.1848, 0.9323], ["Hf", 0.8325, 0.3695, 0.9349], ["O", 0.9623, 0.1104, 0.846], ["O", 0.359, 0.998, 0.8515], ["O", 0.8149, 0.5005, 0.9083], ["O", 0.3967, 0.6965, 0.8094], ["O", 0.1536, 0.1774, 0.9036], ["Hf", 0.8963, 0.2024, 0.7185], ["O", 0.3856, 0.287, 0.6884], ["Hf", 0.1175, 0.4979, 0.8851], ["O", 0.3198, 0.1815, 0.6312], ["O", 0.7759, 0.7381, 0.8621], ["Hf", 0.8469, 0.9883, 0.6571], ["O", 0.4993, 0.5233, 0.8647], ["O", 0.5692, 0.0198, 0.8007], ["O", 0.237, 0.6485, 0.7616], ["O", 0.0993, 0.5778, 0.6818], ["O", 0.1454, 0.0383, 0.6849], ["Hf", 0.0363, 0.3811, 0.6581], ["O", 0.2829, 0.227, 0.844], ["O", 0.3465, 0.1661, 0.9637], ["O", 0.5818, 0.8766, 0.8559], ["O", 0.1574, 0.3181, 0.9648], ["Sc", 0.9338, 0.9471, 0.8711], ["O", 0.4969, 0.9901, 0.9631], ["Hf", 0.2187, 0.2095, 0.7598], ["O", 0.6981, 0.3381, 0.7888], ["Sc", 0.2283, 0.5339, 0.7148], ["O", 0.3113, 0.4966, 0.9093], ["O", 0.8197, 0.6604, 0.6302], ["O", 0.6681, 0.6656, 0.916], ["O", 0.8435, 0.6776, 0.9654], ["Hf", 0.3355, 0.0809, 0.7077], ["O", 0.1773, 0.8305, 0.6326], ["O", 0.8338, 0.1663, 0.6322], ["Hf", 0.1687, 0.6246, 0.8067], ["Hf", 0.4451, 0.8873, 0.8316], ["Hf", 0.1187, 0.2645, 0.8248], ["O", 0.8329, 0.16, 0.9626], ["O", 0.9915, 0.9991, 0.9628], ["Sc", 0.594, 0.7061, 0.8432], ["O", 0.1729, 0.8277, 0.9656], ["O", 0.4924, 0.5058, 0.9651], ["O", 0.3204, 0.6698, 0.6323], ["O", 0.4972, 0.1003, 0.6861], ["O", 0.1502, 0.3236, 0.6293], ["O", 0.9482, 0.4463, 0.861], ["O", 0.5098, 0.0054, 0.6321], ["O", 0.8439, 0.9928, 0.9149], ["O", 0.0857, 0.9187, 0.8501], ["O", 0.6682, 0.3399, 0.6345], ["Hf", 0.6828, 0.5306, 0.8821], ["O", 0.5879, 0.61, 0.6902], ["Hf", 0.0344, 0.1861, 0.9346], ["O", 0.9966, 0.6907, 0.7353], ["O", 0.9927, 0.3376, 0.9143], ["Hf", 0.477, 0.6258, 0.9348], ["Hf", 0.2607, 0.7623, 0.663], ["O", 0.3922, 0.7325, 0.694], ["Hf", 0.2095, 0.8237, 0.7525], ["O", 0.3395, 0.6679, 0.9642], ["Hf", 0.5126, 0.4352, 0.7199], ["Hf", 0.2429, 0.042, 0.8209], ["Hf", 0.5694, 0.1346, 0.769], ["Hf", 0.3071, 0.8161, 0.9386], ["O", 0.493, 0.8199, 0.9194], ["O", 0.5189, 0.5015, 0.632], ["O", 0.1725, 0.6895, 0.9063], ["Hf", 0.2144, 0.2248, 0.6618], ["O", 0.566, 0.7515, 0.7441], ["O", 0.6864, 0.4301, 0.7012], ["O", 0.9967, 0.4909, 0.6289], ["O", 0.6845, 0.4392, 0.8402], ["O", 0.8347, 0.8799, 0.6954], ["O", 0.6857, 0.847, 0.6319], ["Hf", 0.4477, 0.598, 0.7742], ["Hf", 0.6792, 0.531, 0.6581], ["O", 0.4169, 0.1825, 0.7953], ["O", 0.233, 0.8588, 0.7963], ["Hf", 0.8626, 0.8128, 0.9352], ["O", 0.8998, 0.6685, 0.6821], ["O", 0.4981, 0.3386, 0.9019], ["Hf", 0.8544, 0.4182, 0.8225], ["O", 0.8448, 0.3157, 0.6824], ["O", 0.0101, 0.019, 0.6311], ["O", 0.7293, 0.1543, 0.7436], ["O", 0.6619, 0.3247, 0.9632], ["O", 0.008, 0.4144, 0.7273], ["Hf", 0.6518, 0.157, 0.6594], ["O", 0.5858, 0.6097, 0.806], ["Hf", 0.3257, 0.342, 0.8825], ["O", 0.1505, 0.9851, 0.7421], ["O", 0.9739, 0.606, 0.8072], ["O", 0.4059, 0.9855, 0.743], ["Hf", 0.0063, 0.851, 0.7059]]}, "definitions": "The barrier for holes is the channel's valence edge less the insulator's, and that for electrons is the insulator's conduction edge less the channel's. By our own rule, the glass's valence edge passes over one filled level for every 20 anions, which in oxides usually puts it 0.2 to 0.7 eV under the highest, and with nitrogen can put it further. Its conduction edge passes over up to as many empty levels that are spread over fewer than ten atoms.", "run_times": ["r²SCAN and HSE06 on the channel's crystal (8 atoms): 8 s on 16 vCPUs (Intel Xeon).", "melt, quench and vibrations of the glass with PET-MAD, 6 runs (106 atoms): 2,211 to 2,326 s each on 4 vCPUs (AMD EPYC).", "r²SCAN relaxation of the glass in the DFT code, 6 runs (106 atoms): 157 to 809 s each on 16 vCPUs (AMD EPYC, Intel Xeon).", "levels of the glass in the DFT code, once with HSE06 and twice with dielectric-dependent PBE0, 6 runs (106 atoms): 526 to 819 s each on 16 vCPUs (AMD EPYC, Intel Xeon).", "melt and quench of the insulator on the channel with PET-MAD, 10 runs (286 atoms): 603 to 2,320 s each on 16 vCPUs (AMD EPYC, Intel Xeon).", "r²SCAN relaxation of the stack in the DFT code, 10 runs (382 atoms): 383 to 850 s each on 16 vCPUs (AMD EPYC, Intel Xeon)."]}